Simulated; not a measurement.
{"formula": "Sc2O2Se", "space_group": "P6_3/mmc", "property": "electric field gradients and quadrupole couplings", "method": {"name": "r²SCAN", "program": "dft", "known_error": "In our tests on 74 crystals, 83 quadrupole couplings of various elements lay typically 10% from the measured ones, and within 25% four times in five, though small ones can be far off."}, "notes": ["The gradients are for atoms at rest. Vzz is the tensor's principal value of largest size. A coupling is the size of eQVzz/h, for the isotope's tabulated quadrupole moment Q (Stone, IAEA, INDC(NDS)-0833, 2021).", "The remaining notes are on the crystal's structure and ground state.", "The gap in r²SCAN is typically 20 to 30% too narrow, by our tests."], "structure": {"cell": {"a": 3.581, "c": 12.879}, "sites": [["Sc", "4f", "1/3", "2/3", 0.1022], ["O", "4f", "1/3", "2/3", 0.5633], ["Se", "2b", 0, 0, 0.25]], "relaxed_in": "r²SCAN", "starting_structure": "a calculated one, made by putting other elements into a structure from the Materials Project or the Crystallography Open Database and relaxing it with the learned potential PET-OMat"}, "values": {"sites": {"Sc": {"Vzz_1e21_V_per_m2": -0.096, "asymmetry": 0.0, "Vzz_axis": "along c (towards a neighbouring O)", "isotope": "45Sc", "quadrupole_coupling_size_MHz": 0.51, "highest_NQR_line_MHz": 0.109}, "O": {"Vzz_1e21_V_per_m2": -2.05, "asymmetry": 0.0, "isotope": "17O", "quadrupole_coupling_size_MHz": 1.27, "highest_NQR_line_MHz": 0.381}, "Se": {"Vzz_1e21_V_per_m2": 5.92, "asymmetry": 0.0}}}, "ground_state": {"method": "r²SCAN", "program": "dft", "energy_above_hull_meV_per_atom": 0, "magnetic_order": "none"}, "run_times": {"this_property": ["r²SCAN single point with electric field gradients (10 atoms, 363 k-points): 8 s on 4 vCPUs (AMD EPYC)."]}}